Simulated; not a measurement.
{"formula": "Ba5Bi3", "space_group": "P6_3/mcm", "property": "surface energy and band edges", "of": {"face": "(0 0 0 1)", "termination": "half a plane of Ba, with Ba3Bi3 at 1.96 Å beneath it as cut"}, "method": {"name": "r²SCAN+rVV10 on a slab, with HSE06 for the band edges that are marked so", "program": "dft", "known_error": "Magnets with a gap are untested, and on ten faces of other crystals ionisation energies were on average 0.8 eV too low in r²SCAN and 0.4 eV off in HSE06, and up to 1.7 and 1.1 too low."}, "notes": ["The slab was started in the crystal's magnetic order, and no other was tried at the face.", "The band edges given are the crystal's own.", "The surface stress is rough: in our test on one face of a metal, it went from 0.8 to 1.9 N/m with the mesh and the thickness.", "The cut leaves half of one plane on each side, and a face that ends in a whole plane can have very different values.", "The cut breaks 13.3 Ba–Bi (3.71 to 4.16 Å) and 8.9 Ba–Ba (3.92 to 4.33 Å) bonds per nm², for the two new faces together.", "The slab's atoms weren't shaken in DFT, so any distortion that orders the orbitals at the face may have been missed. In our tests with a U on six faces whose ions have a choice of orbitals, shaking lowered two surface energies, by 12 and 23%.", "The slab is bare and stoichiometric. A learned potential (PET-OMat) chose its cut and starting positions, from which r²SCAN+rVV10 relaxed it, with its middle held. A reconstruction may have been missed.", "The remaining notes are on the crystal's structure and ground state.", "Without spin–orbit coupling, the gap in r²SCAN+rVV10 of a compound of Pb, Bi or Po can be far wider than the real one, as it is in PbTe and Bi₂Te₃.", "With spin–orbit coupling a gap in r²SCAN+rVV10 is usually too narrow, so it needn't be nearer the real one than the gap without.", "r²SCAN+rVV10 can choose the wrong magnetic order, or give one to a crystal that really has none."], "caution": "Some of these results are doubtful; see the notes after them.", "values": {"surface_energy_J_per_m2": 0.5, "ionisation_energy_eV": 2.18, "electron_affinity_eV": 2.03, "ionisation_energy_hse06_eV": 2.12, "electron_affinity_hse06_eV": 1.96, "work_function_eV": 1.69, "gap_at_face_eV": 0.0, "tensile_surface_stress_averaged_over_directions_N_per_m": 0.0, "outer_atoms_move_out_from_slab_middle_A": {"Ba": -0.1}}, "structure": {"cell": {"a": 10.195, "c": 7.842}, "sites": [["Ba", "4d", "1/3", "2/3", 0], ["Ba", "6g", 0.2544, 0, 0.25], ["Bi", "6g", 0.6092, 0, 0.25]], "relaxed_in": "r²SCAN+rVV10", "starting_structure": "a calculated one from the Materials Project", "slab": {"atoms": 48, "thickness_A": 23.5, "surface_cell": {"a": 10.19, "b": 10.19, "gamma": 120.0}}}, "ground_state": {"method": "r²SCAN+rVV10", "program": "dft", "energy_above_hull_meV_per_atom": 0, "magnetic_order": "ferromagnetic", "kind_of_order_is_decided_in_this_method": false}, "notes_on_the_results": {"notes": ["The slab has no gap. That may be because its faces have states of their own, but also because its d or f electrons have filled other orbitals than in the crystal, so all its values are doubtful.", "In the slab's middle the Fermi level lies 0.3 eV above the crystal's gap. In a thick crystal, charge would pass between the face and the inside and bend the bands, so the ionisation energy and the affinity may be too high by about as much.", "HSE06 was run on a mesh that is coarse for a slab with no gap, so its band edges are less sure.", "The values leave out spin–orbit coupling, which takes the crystal's gap from 0.16 to 0.00 eV, and can move both band edges. If it inverts the bands, the real face may have states that cross the gap.", "Another cut of this face, which the learned potential puts about as low or lower, wasn't calculated to the end or failed a check.", "The remaining notes are on the crystal's structure and ground state.", "The magnetic order is undecided, since a rougher run with opposed spins, which are slight within the atomic spheres, ended near or below parallel spins and wasn't followed up."]}, "run_times": {"this_property": ["The learned potential PET-OMat, first guess at the structure, which DFT may not use (16 atoms): 7 s on 4 vCPUs (Intel Xeon).", "The learned potential PET-OMat, screening and relaxations of candidate slabs, 3 runs (at most 96 atoms): from 52 s (1 face) to 5.8 min (12 faces) on 16 vCPUs, summing to 8.1 min.", "r²SCAN+rVV10 single point, 24 runs (spin-polarised): from 12 s (16 atoms, 45 k-points) to 5.7 min (96 atoms, 6 k-points, cell with vacuum) on 16 vCPUs (AMD EPYC), summing to 55 min.", "r²SCAN+rVV10 single point, 2 runs (24 k-points, spin-polarised, cell with vacuum): 3.9 min (64 atoms) and 19 min (96 atoms) on 32 vCPUs.", "r²SCAN+rVV10 relaxation in a fixed cell, 14 runs (spin-polarised, cell with vacuum): from 42 s (32 atoms, 9 k-points, 5 steps) to 9.3 min (64 atoms, 6 k-points, 7 steps) on 16 vCPUs, summing to 45 min.", "HSE06 single point with band energies, 3 runs (16 atoms, 12 k-points, spin-polarised): from 62 s to 65 s (both of those: bands at 3 k-points) on 16 vCPUs (AMD EPYC), summing to 3.2 min.", "r²SCAN+rVV10 single point with band energies (16 atoms, 12 k-points, bands at 1 k-point, spin-polarised): 16 s on 4 vCPUs (AMD EPYC).", "r²SCAN+rVV10 single point with band energies (16 atoms, 36 k-points, bands at 1 k-point, spin-polarised): 15 s on 16 vCPUs (AMD EPYC).", "HSE06 single point, 3 runs (32 atoms, 4 k-points, spin-polarised, cell with vacuum): 36 to 40 min each on 32 vCPUs (AMD EPYC), summing to 1.9 h.", "HSE06 single point, unfinished (32 atoms, 6 k-points, spin-polarised, cell with vacuum): 5.0 h on 16 vCPUs (AMD EPYC).", "Together these used 184 vCPU-hours.", "These runs were for 6 cuts of its faces together."]}}